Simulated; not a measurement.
{"formula": "ErPtAs", "space_group": "P6_3/mmc", "property": "relaxed structure and formation energy", "method": {"name": "r²SCAN", "program": "our DFT code", "known_error": "On compounds of trivalent lanthanides with 4f in the core in our tests, it missed measured volumes by 1.5% and five formation enthalpies by 0.1 eV per atom on average. Its competing phases and elements may have used any of our builds. Put on one zero, their energies agreed within 0.13 meV per atom in nine of ten, but about one magnetic run in fifty ended in another state."}, "notes": ["A learned potential took the relaxation's first steps, and DFT finished it. No distortion of lower symmetry was looked for, except any that an order of spins or orbitals brings, so the crystal may be unstable against one.", "The values with spin–orbit coupling rest on a further run, with no atom moved. All the others leave it out. In our tests on six compounds, our DFT code and VASP differed by 0.01 eV per atom on average in the coupling's effect on the formation energy. The coupling's change in the states at the Fermi level is from a coarse mesh of k-points, which in our tests left it up to 0.06 per eV per atom off.", "The hull is built from a list of measured and predicted phases of these elements, in the same method. Most of those were relaxed by a learned potential and then loosely by DFT, which in a few left the potential's cell as it was.", "The states at the Fermi level are averaged over about 0.1 eV.", "A label such as Er1 counts that element's sites, in the structure's order.", "Er is calculated as trivalent, with its 4f electrons held in the core, so their moment and levels are left out. Its PAW file is pslibrary's, regenerated with an added f projector that was set by agreement with VASP.", "Holding 4f in the core leaves false steps in formation energy from one lanthanide to the next. The energy above the hull mostly cancels these steps. A frozen 4f shell overstates the lanthanides' contraction.", "Its values with spin–orbit coupling are our DFT code's without it, plus the changes that VASP finds in r²SCAN, since our DFT code can't add it with our PAW files that hold 4f electrons in the core."], "caution": "Some of these results are doubtful; see the notes after them.", "values": {"formation_energy_eV_per_atom": -1.367, "energy_above_hull_meV_per_atom": 14, "band_gap_eV": 0.0, "states_at_fermi_level_per_eV_per_atom": 0.21, "unenhanced_sommerfeld_coefficient_mJ_per_K2_per_mol_of_atoms": 0.49, "density_g_per_cm3": 12.34, "volume_Å3_per_atom": 19.62, "magnetic_order_without_4f_moments": "none", "formation_energy_with_spin_orbit_eV_per_atom": -1.344, "band_gap_with_spin_orbit_eV": 0.0, "states_at_fermi_level_with_spin_orbit_per_eV_per_atom": 0.22, "dimensions_of_bonding": 3, "is_polar": false, "nearest_neighbours_Å": {"Pt–As": 2.47, "Er–Pt": 2.99, "Er–As": 3.01}, "neighbours": {"Er1": "6 As at 3.01 Å and 6 Pt at 3.20 Å [ErAs₆ octahedron]", "Er2": "6 Pt at 2.99 Å and 6 As at 3.18 Å [ErAs₆ trigonal prism]", "Pt": "3 As at 2.47 Å and 6 Er (3 at 2.99 and 3 at 3.20 Å)", "As": "3 Pt at 2.47 Å and 6 Er (3 at 3.01 and 3 at 3.18 Å)"}, "shortest_distances_of_other_pairs_Å": {"Pt–Pt": 3.41, "Er–Er": 3.76}, "lowest_mixture_of_other_formulas": [{"formula": "ErAs", "space_group": "Fm-3m", "share_of_atoms": 0.476, "formation_energy_eV_per_atom": -1.799, "structure_is_from": "the Materials Project"}, {"formula": "ErPt3", "space_group": "Pm-3m", "share_of_atoms": 0.381, "formation_energy_eV_per_atom": -1.155, "structure_is_from": "the Materials Project"}, {"formula": "PtAs2", "space_group": "Pa-3", "share_of_atoms": 0.143, "formation_energy_eV_per_atom": -0.592, "structure_is_from": "the Materials Project"}], "energy_above_that_mixture_meV_per_atom": 14}, "structure": {"cell": {"a": 4.25, "c": 15.052}, "sites": [["Er", "2a", 0, 0, 0], ["Er", "2b", 0, 0, 0.25], ["Pt", "4f", "1/3", "2/3", 0.1369], ["As", "4f", "1/3", "2/3", 0.6154]], "relaxed_in": "r²SCAN", "before_relaxation": {"source": "a calculated one from the Materials Project", "space_group": "P6_3/mmc", "cell": {"a": 4.245, "c": 15.141}, "sites": [["Er", "2a", 0, 0, 0], ["Er", "2b", 0, 0, 0.25], ["Pt", "4f", "1/3", "2/3", 0.1366], ["As", "4f", "1/3", "2/3", 0.6153]]}}, "notes_on_the_results": {"notes": ["Through its 6 As, each Er shares faces with 2 Er, edges with 6 Er and 6 Pt, and corners with 12 Er (Er–As–Er 133°) and 6 Pt. Through its 3 As, Pt shares edges with 6 Er, and corners with 6 Er and 6 Pt (Pt–As–Pt 118°).", "The formation energy is relative to hcp Er (taken without spin, though weak 5d moments would lower that metal by about 20 meV per atom in r²SCAN with 4f frozen), fcc Pt and black As (not its usual form).", "Learned potentials relaxed some other structures of this formula and put them higher, and DFT didn't calculate them, so one may still be lower. The nearest are in space groups Pnma and F-43m, and are estimated to lie about 10 and 50 meV per atom higher.", "The relaxed crystal is itself among the listed phases, one from the Materials Project, and the Materials Project or the COD lists a sample in its space group.", "No lower state came from starting with parallel spins.", "Its electrons could fill whole bands, but these overlap the next by at least 1.42 eV."]}, "run_times": {"relaxation_and_ground_state": ["Our DFT code, r²SCAN single point, 5 runs (12 atoms): from 11 s (243 k-points, light settings) to 28 s (576 k-points) on 4 vCPUs (AMD EPYC), summing to 97 s.", "Our DFT code, r²SCAN relaxation (12 atoms, 243 k-points, 5 steps): 11 s on 16 vCPUs (AMD EPYC).", "Our DFT code, r²SCAN single point with band energies (12 atoms, 243 k-points, bands at 108 k-points): 9 s on 16 vCPUs (AMD EPYC)."]}}